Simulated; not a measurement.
{"material": "amorphous SiO₂/largely crystalline HfO₂ with an oxide layer of 75% Dy and 25% Ba", "family": "dipole layers between amorphous silica and largely crystalline hafnia", "design": {"dopant": "Dy", "codopant": "Ba", "share": 25}, "added_cations_1e14_per_cm2": {"Ba": 1.81, "Dy": 5.44}, "method": "Learned potentials made this structure. NEP89 quenched the two films, and PET-MAD relaxed them, and then, with every mass set to 25 u, melted the middle of the stack at 5000 K, held it at 3200 K for 4.5 ps, cooled it to 1400 K in 9 ps and then to 100 K, and relaxed it. r²SCAN in our DFT code at 500 eV (PAW, Γ point, dipole correction) then relaxed it for up to 12 steps, towards 0.12 eV/Å. Atoms tagged 0 stayed where the potentials put them, and those tagged 2 moved as one body. The undoped stacks' and crystalline oxides' values were calculated beforehand in our DFT code, with the same PAW files. A threshold shift is the vacuum step of a blank, which is the same stack with a layer of HfO₂, less this stack's. The learned potential is poor for open 4f shells, so it melted Y in place of Dy, and only the DFT relaxation tells the two apart. There Dy is trivalent, with its 4f electrons held in the core, so their levels are left out of the gap.", "check_against_measurements": "This method missed its check: for six elements, differences between mean shifts were 0.32 V off, where 0.25 was allowed and predicting no change gives 0.44. That supports a large change's direction, and not its size. The other quantities are unchecked. No measured shift was compared for Ba. Measured with Dy alone, in other stacks: about −0.25 V from a 1 nm cap, of which an unknown share reached the interface (Van Elshocht et al., Journal of Vacuum Science and Technology B 27, 209, 2009).", "limits": "There is no silicon channel, gate metal or fixed charge, and the layer was put at the interface by hand. The potentials have no explicit long-range electrostatics. PET-MAD's energies favour large dipoles more than r²SCAN's do, so it probably exaggerates differences between layers. The slab's free faces can set its gap. The melt's height is fixed by an assumed volume for each oxide, which the added thickness mostly repeats.", "note": "This is one small glass. Its step scatters from glass to glass by 0.6 to 1.2 V, depending on the layer, so only the mean of many is a prediction. A state's shares are as our DFT code divides it among the atoms, and another division would give other shares.", "caution": "Some of these results are doubtful; see the notes after them.", "zero_of_the_shifts": "The blank only adds HfO₂ to HfO₂, which should shift nothing, yet its vacuum step lies 0.26 ± 0.05 V from that of the stack with no layer, for an unknown cause. So the zero of these shifts is unsure by about that much, and those from the blank were mostly more negative than the measured ones.", "threshold_shift_of_all_cells_V": {"mean": -0.667, "standard_error": 0.075, "cells": 128, "mean_from_the_stack_with_no_layer": -0.402}, "r2SCAN": {"vacuum_step_hafnia_less_silica_eV": -1.183, "slab_gap_eV": 4.146, "highest_filled_state_shares": {"O": 0.92, "Si": 0.03, "Hf": 0.01, "Ba": 0.04, "Dy": 0.01}, "lowest_empty_state_shares": {"O": 0.4, "Si": 0.0, "Hf": 0.59, "Ba": 0.0, "Dy": 0.0}, "threshold_shift_V": -0.492, "largest_force_left_eV_per_angstrom": 0.115, "dopants": {"Ba": {"effective_coordination_number": 6.12, "oxygen_bond_angstrom": 2.769, "share_of_its_oxygens_on_Si": 0.57, "share_of_its_oxygens_on_Hf": 0.57}, "Dy": {"effective_coordination_number": 5.08, "oxygen_bond_angstrom": 2.245, "share_of_its_oxygens_on_Si": 0.48, "share_of_its_oxygens_on_Hf": 0.6}}, "Si_O_Si_bridges": 40, "oxygens_on_one_Si": 16, "O_O_bonds": 0}, "structure_from_the_learned_potentials": {"cell_angstrom": [10.5, 10.5, 30.0], "elements": "O O O Si O O O Si Si Si O O O O Si O O O O O O O O O O Si Si O O O Si Si O Si O O Si O O O Si Si Si O Si O O Si O O O O O O O O Si O Si O O Si Si O Si O Si Si O Si O O O Hf O O Hf O O Hf O O O Hf O O Hf Hf Hf O O Hf Hf O O O Hf Hf O O O O O O O Hf O Hf Hf Hf O O O O O O O Hf O O Hf O O Hf O Hf O O O Hf Hf O Hf O O O O O O O O Hf Hf O O Ba Dy O O O Dy O O O Dy Dy O O O Dy Ba O Dy", "tags": "1001110110101101100000101001101011100010000010100111001000101100001101112212211111121222211122112122221221111212122211112211211111112121122221211111111111111111111", "positions_angstrom": [[6.624, 1.338, 11.946], [8.244, 7.063, 5.442], [1.873, 1.411, 7.261], [2.213, 2.946, 11.538], [7.011, 7.799, 14.649], [2.486, 6.446, 10.451], [1.326, 9.439, 7.53], [7.213, 5.634, 11.409], [10.031, 2.73, 9.865], [7.905, 9.722, 8.737], [7.373, 4.051, 12.028], [9.821, 8.393, 6.72], [8.6, 10.177, 12.294], [5.077, 3.137, 13.04], [4.308, 3.884, 6.65], [8.594, 9.305, 16.832], [5.751, 3.173, 10.332], [9.495, 9.501, 9.067], [7.973, 9.884, 5.526], [5.726, 4.216, 5.927], [7.394, 2.097, 5.794], [3.8, 10.243, 7.755], [2.61, 1.35, 11.721], [7.485, 3.846, 7.843], [7.44, 5.756, 9.769], [7.238, 3.66, 6.23], [0.405, 1.994, 7.01], [0.897, 3.019, 10.618], [8.469, 6.342, 12.188], [1.698, 5.361, 7.997], [5.701, 8.693, 14.228], [2.68, 9.256, 8.378], [3.322, 3.809, 10.74], [2.259, 10.263, 11.401], [9.29, 1.601, 10.778], [7.784, 0.582, 7.856], [1.443, 4.853, 6.466], [3.001, 4.612, 5.956], [1.944, 3.687, 12.941], [8.394, 4.509, 5.452], [8.338, 4.94, 8.701], [3.43, 1.327, 7.65], [1.965, 6.646, 8.936], [0.536, 7.417, 8.993], [7.017, 10.31, 11.708], [4.382, 4.26, 8.254], [9.308, 4.147, 9.74], [0.031, 8.687, 8.123], [7.431, 8.528, 7.698], [2.418, 9.859, 9.845], [6.274, 9.148, 12.6], [4.42, 7.654, 14.275], [0.649, 3.451, 6.373], [0.347, 5.81, 5.663], [7.079, 9.838, 10.142], [4.195, 2.248, 6.563], [9.213, 5.822, 5.978], [9.158, 5.789, 7.605], [0.457, 1.173, 14.669], [9.852, 1.128, 6.13], [1.534, 7.142, 16.3], [9.9, 0.644, 11.934], [8.248, 0.815, 6.302], [3.086, 7.684, 8.317], [8.273, 8.459, 6.283], [10.147, 2.132, 8.406], [0.516, 6.017, 17.001], [4.34, 3.34, 9.589], [3.798, 1.894, 9.123], [6.156, 2.925, 11.897], [0.612, 10.14, 11.628], [5.542, 10.043, 15.018], [9.202, 1.04, 22.282], [5.279, 9.877, 22.983], [4.99, 2.487, 20.56], [4.005, 2.734, 24.181], [5.478, 6.198, 22.671], [7.546, 9.18, 19.385], [9.517, 7.963, 21.898], [0.001, 8.799, 16.305], [7.615, 6.564, 19.012], [9.92, 5.778, 20.617], [2.984, 1.495, 18.601], [2.898, 7.76, 23.927], [7.493, 2.152, 17.171], [1.11, 4.41, 22.488], [5.372, 2.664, 22.64], [7.832, 0.998, 23.819], [0.441, 6.407, 22.47], [9.216, 4.04, 19.001], [5.847, 7.565, 17.256], [4.34, 0.688, 19.938], [2.658, 4.413, 23.79], [3.459, 9.715, 24.376], [8.883, 3.839, 21.942], [7.351, 6.686, 21.642], [0.04, 2.609, 22.748], [0.962, 0.764, 19.132], [6.078, 8.146, 23.472], [6.927, 5.985, 24.168], [3.864, 4.318, 22.145], [6.393, 4.383, 22.264], [2.813, 4.631, 15.89], [8.792, 9.519, 23.781], [1.204, 8.355, 23.018], [9.447, 2.891, 17.322], [5.034, 9.317, 20.649], [3.067, 8.172, 20.41], [7.948, 4.991, 20.398], [8.053, 7.619, 23.342], [9.995, 2.144, 15.539], [9.201, 2.668, 24.3], [1.389, 5.268, 18.146], [1.527, 2.743, 24.353], [1.629, 6.169, 24.232], [1.182, 0.752, 22.812], [3.766, 7.841, 18.602], [5.961, 7.848, 19.224], [1.06, 9.967, 17.559], [9.981, 7.128, 17.692], [10.29, 9.848, 22.219], [3.932, 7.788, 22.269], [10.408, 9.817, 20.243], [6.056, 3.557, 17.336], [6.216, 0.055, 24.558], [4.516, 4.43, 20.116], [2.511, 10.083, 20.161], [9.409, 1.1, 18.434], [9.63, 7.365, 15.022], [0.627, 4.233, 19.88], [2.753, 3.499, 17.624], [10.06, 4.87, 16.314], [7.964, 4.311, 23.666], [5.645, 0.376, 18.432], [6.495, 0.936, 22.254], [1.695, 6.824, 20.816], [2.01, 1.508, 14.96], [6.726, 2.75, 24.149], [9.357, 6.044, 23.678], [3.882, 0.938, 22.305], [4.083, 6.026, 24.19], [7.677, 0.152, 17.988], [2.758, 1.134, 23.951], [0.563, 2.374, 20.668], [5.04, 6.358, 20.497], [3.664, 10.428, 16.503], [3.47, 3.109, 14.436], [6.876, 4.867, 16.231], [6.478, 4.076, 19.297], [4.404, 2.634, 16.538], [8.646, 8.11, 13.345], [4.373, 4.817, 18.04], [5.767, 6.255, 11.706], [3.102, 9.205, 12.226], [7.812, 6.823, 16.537], [9.362, 7.88, 19.693], [0.153, 10.073, 14.755], [2.662, 3.923, 19.701], [10.365, 1.606, 13.152], [3.847, 7.175, 11.974], [9.881, 4.371, 13.642], [0.857, 2.729, 18.053], [3.8, 6.597, 16.642]]}, "structure_after_r2SCAN": {"cell_angstrom": [10.5, 10.5, 30.0], "elements": "O O O Si O O O Si Si Si O O O O Si O O O O O O O O O O Si Si O O O Si Si O Si O O Si O O O Si Si Si O Si O O Si O O O O O O O O Si O Si O O Si Si O Si O Si Si O Si O O O Hf O O Hf O O Hf O O O Hf O O Hf Hf Hf O O Hf Hf O O O Hf Hf O O O O O O O Hf O Hf Hf Hf O O O O O O O Hf O O Hf O O Hf O Hf O O O Hf Hf O Hf O O O O O O O O Hf Hf O O Ba Dy O O O Dy O O O Dy Dy O O O Dy Ba O Dy", "tags": "1001110110101101100000101001101011100010000010100111001000101100001101112212211111121222211122112122221221111212122211112211211111112121122221211111111111111111111", "positions_angstrom": [[6.643, 1.326, 11.912], [8.244, 7.063, 5.442], [1.873, 1.411, 7.261], [2.223, 2.929, 11.508], [7.036, 7.754, 14.558], [2.475, 6.426, 10.447], [1.326, 9.439, 7.53], [7.203, 5.618, 11.383], [10.033, 2.737, 9.853], [7.905, 9.722, 8.737], [7.381, 4.037, 11.982], [9.821, 8.393, 6.72], [8.602, 10.158, 12.224], [5.09, 3.117, 12.978], [4.308, 3.884, 6.65], [8.625, 9.208, 16.734], [5.77, 3.154, 10.289], [9.495, 9.501, 9.067], [7.973, 9.884, 5.526], [5.726, 4.216, 5.927], [7.394, 2.097, 5.794], [3.8, 10.243, 7.755], [2.634, 1.337, 11.716], [7.485, 3.846, 7.843], [7.418, 5.751, 9.747], [7.238, 3.66, 6.23], [0.405, 1.994, 7.01], [0.924, 2.988, 10.571], [8.476, 6.317, 12.127], [1.698, 5.361, 7.997], [5.732, 8.666, 14.182], [2.68, 9.256, 8.378], [3.335, 3.805, 10.728], [2.263, 10.254, 11.391], [9.278, 1.609, 10.747], [7.784, 0.582, 7.856], [1.443, 4.853, 6.466], [3.001, 4.612, 5.956], [1.938, 3.656, 12.909], [8.394, 4.509, 5.452], [8.338, 4.94, 8.701], [3.43, 1.327, 7.65], [1.965, 6.646, 8.936], [0.536, 7.417, 8.993], [7.012, 10.297, 11.676], [4.382, 4.26, 8.254], [9.323, 4.16, 9.738], [0.031, 8.687, 8.123], [7.431, 8.528, 7.698], [2.444, 9.866, 9.838], [6.276, 9.131, 12.555], [4.437, 7.636, 14.239], [0.649, 3.451, 6.373], [0.347, 5.81, 5.663], [7.054, 9.825, 10.114], [4.195, 2.248, 6.563], [9.213, 5.822, 5.978], [9.158, 5.789, 7.605], [0.441, 1.087, 14.58], [9.852, 1.128, 6.13], [1.548, 7.051, 16.132], [9.896, 0.625, 11.871], [8.248, 0.815, 6.302], [3.086, 7.684, 8.317], [8.273, 8.459, 6.283], [10.147, 2.132, 8.406], [0.534, 5.938, 16.855], [4.349, 3.334, 9.579], [3.798, 1.894, 9.123], [6.177, 2.907, 11.85], [0.614, 10.132, 11.558], [5.598, 10.021, 14.968], [9.188, 0.968, 22.121], [5.265, 9.804, 22.822], [4.982, 2.411, 20.394], [3.991, 2.662, 24.02], [5.464, 6.125, 22.509], [7.561, 9.11, 19.258], [9.505, 7.895, 21.737], [0.016, 8.708, 16.158], [7.627, 6.504, 18.855], [9.916, 5.723, 20.462], [2.977, 1.408, 18.446], [2.884, 7.687, 23.766], [7.49, 2.067, 17.06], [1.096, 4.338, 22.326], [5.358, 2.592, 22.479], [7.818, 0.925, 23.657], [0.426, 6.334, 22.309], [9.229, 3.98, 18.871], [5.865, 7.502, 17.112], [4.325, 0.611, 19.787], [2.644, 4.341, 23.629], [3.445, 9.642, 24.214], [8.88, 3.77, 21.784], [7.336, 6.609, 21.477], [0.026, 2.536, 22.586], [0.955, 0.692, 18.984], [6.063, 8.073, 23.311], [6.913, 5.912, 24.007], [3.85, 4.245, 21.984], [6.378, 4.31, 22.102], [2.833, 4.535, 15.737], [8.778, 9.446, 23.62], [1.19, 8.282, 22.856], [9.432, 2.824, 17.207], [5.02, 9.227, 20.489], [3.076, 8.072, 20.238], [7.957, 4.918, 20.233], [8.039, 7.546, 23.181], [9.979, 2.042, 15.45], [9.187, 2.595, 24.139], [1.414, 5.189, 17.989], [1.513, 2.671, 24.191], [1.614, 6.096, 24.07], [1.168, 0.679, 22.651], [3.746, 7.737, 18.417], [5.97, 7.783, 19.07], [1.044, 9.905, 17.395], [10.005, 7.048, 17.544], [10.275, 9.775, 22.058], [3.918, 7.715, 22.108], [10.414, 9.748, 20.09], [6.053, 3.472, 17.192], [6.202, -0.018, 24.397], [4.516, 4.359, 19.959], [2.509, 9.98, 19.984], [9.405, 1.029, 18.315], [9.642, 7.265, 14.889], [0.654, 4.176, 19.739], [2.754, 3.4, 17.473], [10.064, 4.792, 16.192], [7.95, 4.238, 23.504], [5.633, 0.263, 18.302], [6.481, 0.864, 22.093], [1.712, 6.718, 20.657], [1.998, 1.382, 14.88], [6.712, 2.677, 23.987], [9.343, 5.971, 23.517], [3.868, 0.866, 22.143], [4.069, 5.953, 24.028], [7.682, 0.069, 17.852], [2.743, 1.061, 23.79], [0.569, 2.309, 20.508], [5.012, 6.304, 20.329], [3.655, 10.268, 16.414], [3.472, 2.965, 14.346], [6.919, 4.774, 16.124], [6.479, 4.015, 19.144], [4.408, 2.525, 16.405], [8.666, 8.088, 13.25], [4.377, 4.721, 17.884], [5.76, 6.234, 11.695], [3.078, 9.185, 12.234], [7.833, 6.744, 16.419], [9.375, 7.819, 19.537], [0.104, 9.987, 14.603], [2.673, 3.825, 19.543], [10.383, 1.578, 13.079], [3.844, 7.154, 11.966], [9.896, 4.361, 13.552], [0.851, 2.651, 17.908], [3.811, 6.501, 16.493]]}, "notes_on_the_results": {"known_limit": "Where our DFT code holds a lanthanide's 4f shell in the core, it uses pslibrary's PAW files with an added f projector. That projector was set by agreement with VASP, so a repeat in VASP isn't wholly independent. "}, "run_times": ["melt and quench of 2 cells with the learned potential PET-MAD, 64 runs (163 atoms): 2,041 to 4,757 s each on 4 vCPUs (AMD EPYC, Intel Xeon).", "r²SCAN relaxation in our DFT code, 128 runs (163 atoms): 119 to 1,450 s each on 16 vCPUs (AMD EPYC, Intel Xeon).", "HSE06 single point in our DFT code, 4 runs (163 atoms): 458 to 1,595 s each on 16 vCPUs (AMD EPYC, Intel Xeon)."]}